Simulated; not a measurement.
{"formula": "Cs3Bi2PuTe6", "space_group": "C2/m", "property": "band gap", "method": {"name": "HSE06, without phonons or spin–orbit coupling", "program": "dft", "known_error": "We have no test on such magnets, and in our tests on four magnetic dioxides of actinides HSE06 missed the measured gap by 0.3 eV on average."}, "notes": ["The least direct gap is taken within one spin.", "Spin–orbit coupling, which is left out, may narrow this gap.", "In our tests on 266 insulators with bismuth, it took 0.45 eV off the gap in the median, and up to 1.7.", "HSE06 with spin–orbit coupling isn't set up here for magnets.", "Coordinates of k are in the reciprocal axes of the conventional cell.", "The remaining notes are on the crystal's structure and ground state.", "A partly filled 5f shell has several states in r²SCAN, and a calculation can end in one that is up to 0.1 eV per atom above the lowest, with another gap and another ranking of the magnetic orders.", "The ground state's two gaps alone don't show whether spin–orbit coupling has inverted the bands.", "r²SCAN+rVV10 can choose the wrong magnetic order, or give one to a crystal that really has none."], "caution": "The crystal's structure or ground state is in some doubt; see the notes after the results.", "values": {"band_gap_eV": 2.13, "gap_type": "indirect", "valence_top_at": "zone-boundary point k = (0.5, 0.5, −0.5)", "conduction_bottom_at": "zone-boundary point k = (0, 0, 0.5)", "least_direct_gap_eV": 2.23, "least_direct_gap_at": "zone-boundary point k = (0, 0, 0.5)", "band_gap_with_spin_orbit_eV": null}, "structure": {"cell": {"a": 7.979, "b": 13.81, "c": 9.247, "beta": 106.85}, "sites": [["Cs", "2a", 0, 0, 0], ["Cs", "4g", 0, 0.3331, 0], ["Bi", "4h", 0, 0.1668, 0.5], ["Pu", "2d", 0, 0.5, 0.5], ["Te", "4i", 0.2304, 0, 0.6953], ["Te", "8j", 0.2321, 0.3331, 0.6937]], "relaxed_in": "r²SCAN+rVV10", "starting_structure": "a calculated one from the Alexandria database"}, "ground_state": {"method": "r²SCAN+rVV10", "program": "dft", "energy_above_hull_meV_per_atom": 3, "band_gap_eV": 1.0, "band_gap_with_spin_orbit_eV": 0.67, "magnetic_order": "ferromagnetic"}, "notes_on_the_results": {"notes": ["Both edges belong to the majority spin.", "The remaining notes are on the crystal's structure and ground state.", "The ground state's moments on plutonium are the spins alone, without the orbital moments that spin–orbit coupling brings. The real moments on plutonium, and their order, may be quite different, or they may vanish."]}, "run_times": {"this_property": ["HSE06 single point with band energies, 2 runs (12 atoms, 18 k-points, bands at 5 k-points, spin-polarised): 10 to 13 min each on 16 vCPUs (Intel Xeon).", "PBEsol+U single point, 3 runs (12 atoms, 8 k-points, spin-polarised): 41 s to 3.2 min each on 4 vCPUs (Intel Xeon), summing to 4.6 min.", "PBEsol+U search for the lowest filling of the orbitals (12 atoms, 8 k-points, spin-polarised, light settings): 9.4 min on 4 vCPUs (Intel Xeon).", "Together these used 7.0 vCPU-hours."]}}